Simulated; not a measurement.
{"formula": "TlBr", "space_group": "Pm-3m", "property": "relaxed structure and ground state", "method": {"name": "vdW-DF-cx", "program": "VASP 6.6.1", "in_general": "The crystal is relaxed with density functional theory in VASP, a plane-wave PAW code, using vdW-DF-cx, a nonlocal van der Waals functional, with spin. DFT starts from a learned potential's guess (PET-MAD or PET-OMat) where that lies near the starting structure, and from the starting structure too where the guess goes far. A few collinear magnetic orders are tried wherever a moment survives, and the relaxation keeps the starting symmetry unless such an order lowers it. All this is at 0 K, for perfectly ordered crystals, without zero-point energy, spin–orbit coupling or a Hubbard U. VASP gives the energies, forces and stresses, and our own optimiser moves the atoms and the cell, with the stress corrected for the finite cutoff.", "caveats": ["Spin–orbit coupling, which is left out, may narrow this gap. In our tests on 202 insulators with thallium, pooled over methods from PBE and r²SCAN to hybrids and G₀W₀, it took 0.15 eV off the gap in the median, and up to 1.0."]}, "values": {"volume_Å3_per_atom": 30.36, "density_g_per_cm3": 7.77, "formation_energy_eV_per_atom": -0.824, "band_gap_eV": 1.72, "least_direct_gap_eV": 1.72, "magnetic_order": "none"}, "structure": {"cell": {"a": 3.93}, "sites": [["Tl", "1a", 0, 0, 0], ["Br", "1b", 0.5, 0.5, 0.5]], "relaxed_in": "vdW-DF-cx", "starting_structure": "a measured one from the Crystallography Open Database", "before_relaxation": {"space_group": "Pm-3m", "cell": {"a": 3.98}, "sites": [["Tl", "1a", 0, 0, 0], ["Br", "1b", 0.5, 0.5, 0.5]]}}, "measured": ["Measured at an unlisted temperature: a = 3.980 Å (Wyckoff, Crystal Structures, volume 1, 1963; COD 9008825). The relaxed volume is 3.7% smaller."], "notes_on_the_results": {"notes": ["Relaxed TlBr: space group Pm-3m, 2 atoms in the primitive cell, 30.36 Å³ per atom, 7.77 g/cm³", "Neighbours: Tl has 8 Br at 3.40 Å [TlBr₈ cube]. Br has 8 Tl at 3.40 Å. The shortest Tl–Tl distance is 3.93 Å.", "Formation energy: −0.824 eV per atom, from hcp Tl (space group P6_3/mmc) and solid Br₂ (space group Cmce).", "Magnetism: no moments survive from a start with parallel spins.", "Band gap (vdW-DF-cx): 1.72 eV, direct, at X. Spin–orbit coupling, which is left out, may narrow this gap. In our tests on 202 insulators with thallium, pooled over methods from PBE and r²SCAN to hybrids and G₀W₀, it took 0.15 eV off the gap in the median, and up to 1.0."]}, "run_times": {"this_calculation": ["VASP, vdW-DF-cx single point (2 atoms, 5×5×5 k-mesh, spin-polarised, light settings): 30 s on 16 vCPUs (AMD EPYC).", "The learned potential PET-OMat, finite-difference Hessian to precondition DFT's relaxation, 2 runs (2 atoms): 7 to 12 s each on 4 vCPUs (AMD EPYC).", "VASP, vdW-DF-cx relaxation, 2 runs (2 atoms): 33 s (5×5×5 k-mesh, 4 steps) and 38 s (500 k-points, 3 steps) on 16 vCPUs (AMD EPYC).", "VASP, vdW-DF-cx single point with band energies (2 atoms, 128 k-points, bands at 51 k-points): 19 s on 16 vCPUs (AMD EPYC).", "Together these used 33 vCPU-minutes."]}}